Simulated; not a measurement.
{"formula": "InP", "space_group": "F-43m", "property": "the elastic constants, and the bulk, shear and Young's moduli", "method": {"name": "small strains, starting from the crystal as relaxed in SCAN", "program": "VASP 6.6.1", "run_in": "SCAN", "as_run": ["VASP strained the relaxed crystal, in SCAN."], "in_general": "The cell is strained slightly along each independent direction, its atoms are relaxed, and the elastic constants are read from the stresses, in the ground state's own method and magnetic order. The moduli are Hill's means for a dense polycrystal at 0 K. They say how a perfect crystal gives at first, and nothing of when it yields or breaks. Our DFT code, VASP or ABINIT gives the forces and stresses, and our own scripts fit the constants to them. Outside our DFT code they also relax the atoms, and they correct VASP's stress for its cutoff."}, "notes": ["VASP strained the relaxed crystal, in SCAN."], "values": {"bulk_modulus_in_GPa": 69, "shear_modulus_in_GPa": 35, "Young's_modulus_in_GPa": 90}, "structure": {"cell": {"a": 5.892}, "sites": [["In", "4a", 0, 0, 0], ["P", "4c", 0.25, 0.25, 0.25]], "relaxed_in": "SCAN", "starting_structure": "a measured one from the Crystallography Open Database"}, "notes_on_the_results": {"notes": ["Elastic constants in GPa (atoms relaxed under strains of about 1%): C₁₁ = 98.9, C₁₂ = 54.0, C₄₄ = 47.6.", "A polycrystal, by Hill's mean: bulk modulus 68.9 GPa, shear modulus 35.2 GPa, Young's modulus 90.3 GPa, Poisson's ratio 0.28."]}, "run_times": {"this_calculation": ["The learned potential PET-OMat, finite-difference Hessian to precondition DFT's relaxation, 2 runs (2 atoms): 9 s each on 4 vCPUs (AMD EPYC).", "VASP, SCAN relaxation in a fixed cell for the elastic constants, 2 runs (2 atoms, 1,024 k-points, 2 steps): 61 to 71 s each on 16 vCPUs.", "Together these used 36 vCPU-minutes."]}}